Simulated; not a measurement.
{"formula": "Fe2TiTe3", "space_group": "P2_1/m", "property": "relaxed structure and formation energy", "method": {"name": "r²SCAN+rVV10", "program": "dft", "known_error": "On layered crystals in our tests, it missed measured formation enthalpies by 0.08 eV per atom and volumes by 1.9% on average. Its competing phases and elements may have used any of our builds. Put on one zero, their energies agreed within 0.13 meV per atom in nine of ten, but about one magnetic run in fifty ended in another state."}, "notes": ["The values with spin–orbit coupling rest on a further run, with no atom moved and the spins started along c. All the others leave it out.", "The hull is built from a list of measured and predicted phases of these elements, in the same method. Most of those were relaxed by a learned potential and then loosely by DFT, which in a few left the potential's cell as it was.", "In our tests the cohesive energies of 22 transition metals missed by 0.4 eV per atom on average, and a compound carries its elements' errors in proportion.", "A label such as Fe1 counts that element's sites, in the structure's order.", "Our list of phases has no other structure of this formula, so none was compared.", "r²SCAN+rVV10 can give a metal moments that are too large, or that the real one lacks, and can choose the wrong order.", "r²SCAN puts the magnetic metals Cr, Fe and Co too low in energy beside many of their compounds, so this crystal's energy above the hull may be too high."], "caution": "Some of these results are doubtful; see the notes after them.", "values": {"formation_energy_eV_per_atom": -0.397, "energy_above_hull_meV_per_atom": 53, "cohesive_energy_eV_per_atom": 4.11, "band_gap_eV": 0.0, "states_at_fermi_level_per_eV_per_atom": 0.22, "unenhanced_sommerfeld_coefficient_mJ_per_K2_per_mol_of_atoms": 0.52, "density_g_per_cm3": 6.16, "volume_Å3_per_atom": 24.36, "magnetic_order": "antiferromagnetic", "kind_of_order_is_decided_in_this_method": true, "net_moment_μB_per_formula_unit": 0.0, "formation_energy_with_spin_orbit_eV_per_atom": -0.389, "band_gap_with_spin_orbit_eV": 0.0, "states_at_fermi_level_with_spin_orbit_per_eV_per_atom": 0.22, "dimensions_of_bonding": 2, "is_polar": false, "nearest_neighbours_Å": {"Fe–Fe": 2.46, "Fe–Te": 2.59, "Ti–Te": 2.77}, "neighbours": {"Fe1": "2 Fe at 2.46 Å, 4 Te (1 at 2.64, 1 at 2.67 and 2 at 2.68 Å) and 3 Ti (2 at 2.87 and 1 at 2.91 Å)", "Fe2": "4 Te (1 at 2.59, 2 at 2.60 and 1 at 2.62 Å), 2 Ti at 2.85 Å and 2 Fe at 2.88 Å [FeTe₄ tetrahedron, angles 91 to 122°]", "Ti": "5 Te (2 at 2.77, 1 at 2.78 and 2 at 2.87 Å) and 5 Fe (2 at 2.85, 2 at 2.87 and 1 at 2.91 Å)", "Te1": "3 Fe (2 at 2.60 and 1 at 2.62 Å) and 1 Ti at 2.78 Å", "Te2": "3 Fe (1 at 2.67 and 2 at 2.68 Å) and 2 Ti at 2.87 Å", "Te3": "2 Fe at 2.59 and 2.64 Å and 2 Ti at 2.77 Å"}, "shortest_distances_of_other_pairs_Å": {"Ti–Ti": 3.71}, "lowest_mixture_of_other_formulas": [{"formula": "TiTe2", "space_group": "P-3m1", "share_of_atoms": 0.5, "formation_energy_eV_per_atom": -0.83, "structure_is_from": "the Materials Project"}, {"formula": "FeTe", "space_group": "Cmme", "share_of_atoms": 0.333, "formation_energy_eV_per_atom": -0.103, "structure_is_from": "the Materials Project"}, {"formula": "Fe", "share_of_atoms": 0.167}], "energy_above_that_mixture_meV_per_atom": 53}, "structure": {"cell": {"a": 7.828, "b": 3.706, "c": 10.396, "beta": 104.21}, "sites": [["Fe", "2e", 0.0334, 0.25, 0.4319], ["Fe", "2e", 0.6079, 0.25, 0.091], ["Ti", "2e", 0.2239, 0.25, 0.7101], ["Te", "2e", 0.5813, 0.25, 0.8346], ["Te", "2e", 0.7161, 0.25, 0.4852], ["Te", "2e", 0.949, 0.25, 0.1695]], "relaxed_in": "r²SCAN+rVV10", "before_relaxation": {"source": "a calculated one from the Alexandria database", "space_group": "P2_1/m", "cell": {"a": 7.734, "b": 3.888, "c": 10.284, "beta": 111}, "sites": [["Fe", "2e", 0.0201, 0.25, 0.4212], ["Fe", "2e", 0.5866, 0.25, 0.0796], ["Ti", "2e", 0.1755, 0.25, 0.7066], ["Te", "2e", 0.5587, 0.25, 0.8172], ["Te", "2e", 0.7586, 0.25, 0.508], ["Te", "2e", 0.9499, 0.25, 0.1571]]}}, "notes_on_the_results": {"notes": ["DFT reaches this structure both by itself and after a learned potential has taken the relaxation's first steps. No distortion of lower symmetry was looked for, except any that an order of spins or orbitals brings, so the crystal may be unstable against one.", "The states at the Fermi level are averaged over about 0.1 eV. Its bands overlap so little that this average may be what gives it most of them, so they and the Sommerfeld coefficient are only rough.", "Through its 4 Te, Fe1 shares edges with 2 Fe and 3 Ti, and corners with 3 Fe (Fe–Te–Fe 87 to 108°) and 2 Ti. Through its 4 Te, Fe2 shares edges with 2 Fe and 2 Ti, and corners with 3 Fe (Fe–Te–Fe 91 to 108°) and 1 Ti. Through its 5 Te, Ti shares edges with 5 Fe and 2 Ti, and corners with 3 Fe.", "The strongest bonds, judged by their lengths, form layers, and the shortest contact between those is Te–Te at 3.94 Å.", "The formation energy is relative to ferromagnetic bcc Fe, ω-Ti (lower in r²SCAN+rVV10 than its usual form) and trigonal Te.", "It has no gap, as the valence and conduction bands overlap, by at least 0.20 eV.", "With spin–orbit coupling it has no gap, as the valence and conduction bands overlap by at least 0.19 eV. Without it there is none, as they overlap by at least 0.20 eV. The two overlaps come from different k-points, so a change in them needn't all be the coupling's."]}, "run_times": {"relaxation_and_ground_state": ["The learned potential PET-OMat, first guess at the structure, which DFT may not use (12 atoms): 7 s on 4 vCPUs (Intel Xeon).", "r²SCAN+rVV10 single point, 2 runs (12 atoms, spin-polarised): 2.1 min (36 k-points) and 2.1 min (40 k-points) on 4 vCPUs (Intel Xeon).", "r²SCAN+rVV10 single point, 5 runs (12 atoms, spin-polarised, light settings): from 21 s to 62 s (both of those: 120 k-points) on 16 vCPUs, summing to 3.0 min.", "r²SCAN+rVV10 relaxation, 17 runs (spin-polarised): from 11 s (12 atoms, 120 k-points, 2 steps) to 5.0 min (24 atoms, 72 k-points, 10 steps) on 16 vCPUs, summing to 29 min.", "r²SCAN+rVV10 single point, 43 runs (light settings): from 6 s (12 atoms, 120 k-points) to 55 s (24 atoms, 60 k-points, spin-polarised) on 16 vCPUs, summing to 17 min.", "r²SCAN+rVV10 single point with band energies, 3 runs (24 atoms, 168 k-points, spin-polarised): from 74 s (bands at 15 k-points) to 2.2 min (bands at 30 k-points) on 16 vCPUs, summing to 5.0 min.", "r²SCAN+rVV10 single point with density of states (24 atoms, 32 k-points, 256-point k-mesh for the density of states, spin-polarised): 48 s on 16 vCPUs (AMD EPYC).", "r²SCAN+rVV10+SOC single point with density of states (24 atoms, 32 k-points, 256-point k-mesh for the density of states): 2.1 min on 16 vCPUs (AMD EPYC).", "r²SCAN+rVV10+SOC single point with band energies (24 atoms, 32 k-points, bands at 15 k-points): 65 s on 16 vCPUs (AMD EPYC).", "Together these used 16 vCPU-hours."]}}